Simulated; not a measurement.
{"formula": "MgTiN2", "space_group": "Pnma", "property": "Seebeck coefficient against doping and temperature", "of": {"carriers": "electrons"}, "method": {"name": "Boltzmann equation at a constant relaxation time, on r²SCAN's bands with spin–orbit coupling", "program": "The DFT code and BoltzTraP2 26.3.1", "known_error": "In our tests on 18 doped crystals with gaps under 1 eV in r²SCAN, it missed 76 measured coefficients by 24 μV/K in the median, and nine in ten by under 100."}, "notes": ["BoltzTraP2 interpolated the bands from 203 k-points that symmetry leaves distinct, and misses further points near the edges by about 1 meV.", "Each mass is that of one parabolic band with as many electrons and the same conductivity or Seebeck coefficient. Those are of the electrons alone, and count the undoped crystal's own among them.", "The values without an axis are for grains of all orientations side by side.", "While one sign of carrier conducts, the coefficient depends on how the relaxation time changes with energy, and not on its length. The second set of values has scattering in proportion to the density of states, which in doped crystals missed measurements by more, nearly always falling short, and sometimes had the wrong sign.", "The highest power factor is sought among the dopings of 10¹⁷ to 10²¹ per cm³ that give the coefficient the carriers' own sign, and leave the Fermi level within 0.5 eV of the gap.", "Doping only moves the Fermi level in the static crystal's bands, which is crude at 10²¹ per cm³. Phonon drag and polarons are left out, and whether the crystal can be so doped or so heated isn't calculated."], "caution": "Some of these results are doubtful; see the notes after them.", "structure": {"cell": {"a": 6.073, "b": 4.258, "c": 7.077}, "sites": [["Mg", "4c", 0.0839, 0.25, 0.1198], ["Ti", "4c", 0.0772, 0.25, 0.6282], ["N", "4c", 0.4031, 0.25, 0.64], ["N", "4c", 0.4294, 0.25, 0.1117]], "relaxed_in": "r²SCAN", "starting_structure": "a calculated one from the Materials Project"}, "values": {"net_doping_per_cm3": [1e+18, 1e+19, 1e+20, 1e+21], "seebeck_coefficient_microvolt_per_K": {"300 K": [-507, -311, -131, -31], "600 K": [-593, -396, -205, -65], "900 K": [-524, -447, -255, -97]}, "seebeck_coefficient_with_scattering_by_density_of_states_microvolt_per_K": {"300 K": [-462, -268, -98, 1], "600 K": [-546, -349, -161, -9], "900 K": [-281, -390, -200, -28]}, "seebeck_coefficient_by_axis_microvolt_per_K": {"a": {"300 K": [-506, -309, -129, -28], "600 K": [-589, -391, -200, -52], "900 K": [-521, -437, -243, -74]}, "b": {"300 K": [-506, -309, -130, -30], "600 K": [-591, -393, -202, -64], "900 K": [-534, -445, -253, -98]}, "c": {"300 K": [-528, -332, -150, -38], "600 K": [-622, -424, -232, -89], "900 K": [-457, -479, -287, -121]}}, "conductivity_over_relaxation_time_1e18_per_ohm_m_s": {"300 K": [0.039, 0.39, 3.8, 30], "600 K": [0.036, 0.36, 3.6, 28], "900 K": [0.038, 0.33, 3.2, 26]}, "conductivity_over_relaxation_time_by_axis_1e18_per_ohm_m_s": {"a": {"300 K": [0.021, 0.21, 2.0, 15], "600 K": [0.02, 0.19, 1.9, 14], "900 K": [0.02, 0.17, 1.7, 12]}, "b": {"300 K": [0.087, 0.86, 8.3, 63], "600 K": [0.08, 0.8, 7.8, 60], "900 K": [0.082, 0.73, 7.1, 55]}, "c": {"300 K": [0.0082, 0.083, 0.9, 11], "600 K": [0.0094, 0.094, 0.98, 11], "900 K": [0.012, 0.1, 1.0, 10]}}, "undoped_seebeck_coefficient_microvolt_per_K": {"600 K": 225, "900 K": 165}, "undoped_seebeck_coefficient_with_scattering_by_density_of_states_microvolt_per_K": {"600 K": 614, "900 K": 430}, "undoped_seebeck_coefficient_by_axis_microvolt_per_K": {"a": {"600 K": 184, "900 K": 146}, "b": {"600 K": 162, "900 K": 126}, "c": {"600 K": 539, "900 K": 348}}, "undoped_conductivity_over_relaxation_time_1e18_per_ohm_m_s": {"600 K": 0.00061, "900 K": 0.022}, "undoped_conductivity_over_relaxation_time_by_axis_1e18_per_ohm_m_s": {"a": {"600 K": 0.00031, "900 K": 0.011}, "b": {"600 K": 0.0012, "900 K": 0.044}, "c": {"600 K": 0.00029, "900 K": 0.011}}, "undoped_carriers_of_each_sign_per_cm3": {"600 K": 6100000000000000.0, "900 K": 2.3e+17}, "fermi_level_above_the_conduction_band_bottom_eV": {"300 K": [-0.09, -0.03, 0.06, 0.3], "600 K": [-0.23, -0.11, 0.03, 0.28], "900 K": [-0.4, -0.22, -0.03, 0.25]}, "conductivity_mass_in_electron_masses": {"300 K": [0.73, 0.73, 0.75, 0.95], "600 K": [0.77, 0.78, 0.79, 1.0], "900 K": [0.85, 0.85, 0.87, 1.1]}, "seebeck_mass_in_electron_masses": {"300 K": [1.1, 1.1, 1.1, 1.0], "600 K": [1.1, 1.1, 1.1, 1.1], "900 K": [1.1, 1.1, 1.1, 1.2]}, "highest_power_factor_over_relaxation_time_1e10_W_per_m_K2_s": {"300 K": 6.5, "600 K": 16, "900 K": 27}, "doping_at_that_power_factor_per_cm3": {"300 K": 8e+19, "600 K": 2e+20, "900 K": 4e+20}, "seebeck_coefficient_at_that_power_factor_microvolt_per_K": {"300 K": -144, "600 K": -148, "900 K": -151}, "gap_of_these_bands_eV": 0.93}, "ground_state": {"method": "r²SCAN", "program": "dft", "energy_above_hull_meV_per_atom": 36, "magnetic_order": "none"}, "notes_on_the_results": {"notes": ["The undoped crystal's own electrons and holes change the coefficient by 10 μV/K or more up to 10¹⁸ per cm³ at 900 K, and the second set's often at heavier doping and lower temperature too. Those values hang on the gap, and on giving electrons and holes the same relaxation time. r²SCAN usually makes a gap too narrow. HSE06 gives these bands a gap of 1.65 eV.", "The bands have a gap of 0.93 eV, against a gap of 0.93 eV without spin–orbit coupling.", "Within 0.3 eV of their bottom, the conduction bands have minima at Γ (one valley).", "The undoped values hang on the gap, and the coefficient above all on the assumption that electrons and holes have the same relaxation time. At 600 K they hold only for a perfect crystal, since a real one's defects can outnumber so few carriers. At 300 K the gap is too wide for the sums to give them.", "The remaining notes are on the crystal's structure and ground state.", "The crystal lies 36 meV per atom above another structure of this formula, one from the Materials Project in space group R-3m.", "At its size, the gap in r²SCAN is typically 20 to 40% too narrow, by our tests, and can be under half the real one."]}, "run_times": {"this_property": ["r²SCAN+SOC single point with band energies, 3 runs (16 atoms, 96 k-points): from 17 s (bands at 48 k-points) to 23 s (bands at 97 k-points) on 16 vCPUs (AMD EPYC), summing to 61 s.", "BoltzTraP2, band interpolation and Boltzmann transport (16 atoms, 8 bands, 203 irreducible k-points): 3 s on 4 vCPUs (Intel Xeon).", "BoltzTraP2, band interpolation and search for valleys (16 atoms, 8 bands, 203 irreducible k-points): 2 s on 4 vCPUs (Intel Xeon).", "Together these used 17 vCPU-minutes."]}}